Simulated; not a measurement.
{"formula": "CeS", "space_group": "Fm-3m", "property": "the elastic constants, and the bulk, shear and Young's moduli", "method": {"name": "small strains, starting from the crystal as relaxed in MS2", "program": "VASP 6.6.1", "run_in": "MS2", "as_run": ["VASP strained the relaxed crystal, in MS2."], "in_general": "The cell is strained slightly along each independent direction, its atoms are relaxed, and the elastic constants are read from the stresses, in the ground state's own method and magnetic order. The moduli are Hill's means for a dense polycrystal at 0 K. They say how a perfect crystal gives at first, and nothing of when it yields or breaks. Our DFT code, VASP or ABINIT gives the forces and stresses, and our own scripts fit the constants to them. Outside our DFT code they also relax the atoms, and they correct VASP's stress for its cutoff.", "caveats": ["The ground state's runs didn't search the filling of the open d or f shell, so a state of lower energy, perhaps with a gap, may have been missed.", "In our tests on magnetic metals, MS2's runs in VASP on one structure settled in states up to 0.17 eV per atom apart."]}, "notes": ["VASP strained the relaxed crystal, in MS2."], "caution": "Some of these results are doubtful; see the notes after them.", "values": {"bulk_modulus_in_GPa": 78, "shear_modulus_in_GPa": 46, "Young's_modulus_in_GPa": 115}, "structure": {"cell": {"a": 5.769}, "sites": [["Ce", "4a", 0, 0, 0], ["S", "4b", 0.5, 0.5, 0.5]], "relaxed_in": "MS2", "starting_structure": "a measured one from the Crystallography Open Database"}, "notes_on_the_results": {"notes": ["Elastic constants in GPa (atoms relaxed under strains of about 2%, averaged over magnetic domains): C₁₁ = 209, C₁₂ = 12.7, C₄₄ = 26.1.", "A polycrystal, by Hill's mean: bulk modulus 78.0 GPa, shear modulus 45.9 GPa, Young's modulus 115 GPa, Poisson's ratio 0.25. The crystal is so anisotropic that the mean is only a rough guide, since Reuss's and Voigt's bounds put the shear modulus between 37.0 and 54.9 GPa."]}, "run_times": {"this_calculation": ["The learned potential PET-OMat, finite-difference Hessian to precondition DFT's relaxation, 5 runs (4 atoms): 1 s each on 4 vCPUs (Intel Xeon), summing to 5 s.", "VASP, MS2 relaxation in a fixed cell for the elastic constants, 4 runs (4 atoms, 4,212 k-points, spin-polarised, 1 step): 12 to 80 min each on 32 vCPUs, summing to 2.3 h.", "VASP, MS2 relaxation in a fixed cell for the elastic constants (4 atoms, 4,212 k-points, spin-polarised, 1 step): 11 min on 16 vCPUs (Intel Xeon).", "Together these used 75 vCPU-hours."]}}